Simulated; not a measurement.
{"formula": "Sb2O5", "space_group": "C2/c", "property": "relaxed structure and ground state", "method": {"name": "r²SCAN", "program": "dft", "spin_orbit_shift_from": {"band gap": "r²SCAN+SOC", "formation energy": "r²SCAN+SOC"}, "in_general": "The crystal is relaxed with density functional theory in a plane-wave PAW code, using r²SCAN, a meta-GGA functional, with spin. DFT starts from a learned potential's guess (PET-MAD or PET-OMat) where that lies near the starting structure, and from the starting structure too where the guess goes far. A few collinear magnetic orders are tried wherever a moment survives, and the relaxation keeps the starting symmetry unless such an order lowers it. All this is at 0 K, for perfectly ordered crystals, without zero-point energy, spin–orbit coupling, a Hubbard U or long-range dispersion forces.", "caveats": ["This is the usual monoclinic Sb₂O₅. An early report has it as cubic."]}, "values": {"volume_Å3_per_atom": 11.53, "density_g_per_cm3": 6.65, "formation_energy_eV_per_atom": -1.415, "cohesive_energy_eV_per_atom": 4.17, "band_gap_eV": 1.36, "least_direct_gap_eV": 1.4, "formation_energy_with_spin_orbit_eV_per_atom": -1.403, "band_gap_with_spin_orbit_eV": 1.36, "magnetic_order": "none"}, "structure": {"cell": {"a": 12.697, "b": 4.807, "c": 5.447, "beta": 103.74}, "sites": [["Sb", "8f", 0.1381, 0.241, 0.2805], ["O", "4e", 0, 0.4191, 0.25], ["O", "8f", 0.1029, 0.0848, 0.951], ["O", "8f", 0.2026, 0.4209, 0.6234]], "relaxed_in": "r²SCAN", "starting_structure": "a measured one from the Crystallography Open Database", "before_relaxation": {"space_group": "C2/c", "cell": {"a": 12.646, "b": 4.782, "c": 5.425, "beta": 103.91}, "sites": [["Sb", "8f", 0.1378, 0.2409, 0.2798], ["O", "4e", 0, 0.4194, 0.25], ["O", "8f", 0.1029, 0.0853, 0.949], ["O", "8f", 0.2029, 0.4201, 0.6248]]}}, "measured": ["Measured at an unlisted temperature: a = 12.646 Å, b = 4.782 Å, c = 5.425 Å and β = 103.91° (Jansen, Acta Crystallographica B, 1979; COD 9011205). The relaxed volume is 1.4% larger. In the measured cell, the relaxed fractional coordinates put every atom within 0.02 Å of its measured place."], "notes_on_the_results": {"notes": ["Relaxed Sb₂O₅: space group C2/c, 14 atoms in the primitive cell, 11.53 Å³ per atom, 6.65 g/cm³", "Neighbours: Sb has 6 O at 1.90 to 2.11 Å [SbO₆ octahedron, uneven bonds, angles 77 to 96°]. O1 has 2 Sb at 1.92 Å (127° apart). O2 has 2 Sb at 1.90 and 1.93 Å (138° apart). O3 has 3 Sb (1 at 2.04, 1 at 2.09 and 1 at 2.11 Å). The shortest Sb–Sb distance is 3.25 Å.", "Formation energy: −1.415 eV per atom, from rhombohedral Sb (space group R-3m) and O₂ molecules.", "Magnetism: no moments survive from a start with parallel spins.", "Band gap (r²SCAN): 1.36 eV, indirect, from a point near k = (0.24, 0, −0.15) to Γ. At their nearest, the two edges' k-points lie 0.19 Å⁻¹ apart. The least direct gap is 1.40 eV, at Γ. Here k is in the reciprocal axes of the conventional cell.", "Band gap in r²SCAN, with spin–orbit coupling: 1.36 eV, against 1.36 eV without it. With it the least direct gap is 1.41 eV.", "In r²SCAN the coupling raises the formation energy by 0.012 eV per atom, to −1.403."]}, "run_times": {"this_calculation": ["r²SCAN single point, 3 runs (14 atoms): from 8 s (48 k-points) to 16 s (240 k-points) on 4 vCPUs (AMD EPYC), summing to 35 s.", "r²SCAN relaxation (14 atoms, 60 k-points, 7 steps): 8 s on 16 vCPUs (AMD EPYC).", "r²SCAN single point with band energies (14 atoms, 60 k-points, bands at 135 k-points): 6 s on 16 vCPUs (AMD EPYC).", "r²SCAN single point with band energies (14 atoms, 60 k-points, bands at 15 k-points): 8 s on 4 vCPUs (AMD EPYC).", "r²SCAN+SOC single point with band energies (14 atoms, 48 k-points, bands at 13 k-points): 7 s on 16 vCPUs (AMD EPYC).", "Together these used 8.5 vCPU-minutes."]}}